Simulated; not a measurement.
{"formula": "USiAsO", "space_group": "Pmmn", "property": "Bader charges", "method": {"name": "r²SCAN, with Bader's analysis of the density", "program": "our DFT code", "known_error": "In our tests on over 100 crystals, our DFT code's and VASP's mean charges of an element differed by 0.01 e in the median, and by about 0.3 e at most, in perchlorates, where our DFT code's match a calculation with all the electrons."}, "notes": ["A Bader charge is not an oxidation state: in a salt it's usually smaller, and in an alloy it also counts how the atoms share the space.", "Our own script averages the atoms' charges, and gives any maximum of the density on a bond between two like atoms of a non-metal or metalloid to those atoms.", "Electrons between the atoms, as in an electride, count as an atom's unless the density has a maximum there.", "The values leave out spin–orbit coupling.", "The remaining notes are on the crystal's structure and ground state.", "A partly filled 5f shell has several states in r²SCAN, and a calculation can end in one that is up to 0.1 eV per atom above the lowest, with another gap and another ranking of the magnetic orders. In our tests, r²SCAN's volumes for metals with moments on uranium ran from 4% too small to 7% too large. An order of the 5f electrons can distort a crystal far more here than it really does: in our tests it strained a cubic one by 3.5%.", "DFT can miss strong correlation in the 5f bands of uranium, so the real states at the Fermi level may be quite different.", "r²SCAN can give a metal moments that are too large, or that the real one lacks, and can choose the wrong order."], "caution": "The crystal's structure or ground state is in some doubt; see the notes after the results.", "values": {"mean_charges_e": {"U": 2.15, "Si": 0.3, "As": -1.17, "O": -1.29}, "mean_basin_volumes_Å3": {"U": 18.1, "Si": 19.3, "As": 25.0, "O": 10.8}}, "structure": {"origin_choice": 2, "cell": {"a": 3.632, "b": 3.89, "c": 10.363}, "sites": [["U", "2a", 0.25, 0.25, 0.1322], ["Si", "2b", 0.25, 0.75, 0.4433], ["As", "2a", 0.25, 0.25, 0.7266], ["O", "2b", 0.25, 0.75, 0.0008]], "relaxed_in": "r²SCAN", "starting_structure": "a calculated one from the Open Quantum Materials Database"}, "ground_state": {"method": "r²SCAN", "program": "our DFT code", "energy_above_hull_meV_per_atom": 300, "magnetic_order": "antiferromagnetic"}, "notes_on_the_results": {"notes": ["The remaining notes are on the crystal's structure and ground state.", "The crystal's relaxation began in space group P4/nmm with 8 atoms in the primitive cell, and didn't keep that symmetry.", "The ground state's moments on uranium are the spins alone, without the orbital moments that spin–orbit coupling brings. The real moments on uranium, and their order, may be quite different, and in many such metals they vanish.", "Against the structure on which the magnetic orders were first compared, the lowest one's relaxation strains the crystal by up to 4.3% and shifts atoms by up to 0.58 Å."]}, "run_times": {"this_property": ["Our DFT code, r²SCAN single point with Bader charges (16 atoms, 300 k-points, spin-polarised): 4.7 min on 16 vCPUs (AMD EPYC)."]}}